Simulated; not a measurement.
{"material": "amorphous SiO₂/largely crystalline HfO₂ with an oxide layer of 75% Ga and 25% C", "family": "dipole layers between amorphous silica and largely crystalline hafnia", "design": {"dopant": "C", "codopant": "Ga", "share": 75}, "added_cations_1e14_per_cm2": {"C": 1.81, "Ga": 5.44}, "method": "Learned potentials made this structure. NEP89 quenched the two films, and PET-MAD relaxed them, and then, with every mass set to 25 u, melted the middle of the stack at 5000 K, held it at 3200 K for 4.5 ps, cooled it to 1400 K in 9 ps and then to 100 K, and relaxed it. r²SCAN at 500 eV (PAW, Γ point, dipole correction) then relaxed it for up to 12 steps, towards 0.12 eV/Å. Atoms tagged 0 stayed where the potentials put them, and those tagged 2 moved as one body. The undoped stacks' and crystalline oxides' values were calculated beforehand in the DFT code, with the same PAW files. A threshold shift is the vacuum step of a blank, which is the same stack with a layer of HfO₂, less this stack's. In trials with C alone, no chain of bonds joined the silica to the hafnia in 12 of 16 cells. The shift of such a cell is that of two separate faces with the oxide between them, and not of a bonded gate stack. About half of the carbon was free CO₂.", "check_against_measurements": "This method missed its check: for six elements, differences between mean shifts were 0.32 V off, where 0.25 was allowed and predicting no change gives 0.44. That supports a large change's direction, and not its size. The other quantities are unchecked. No measured shift was compared for C. No measured shift was compared for Ga.", "limits": "There is no silicon channel, gate metal or fixed charge, and the layer was put at the interface by hand. The potentials have no explicit long-range electrostatics. PET-MAD's energies favour large dipoles more than r²SCAN's do, so it probably exaggerates differences between layers. The slab's free faces can set its gap. The melt's height is fixed by an assumed volume for each oxide, which the added thickness mostly repeats.", "note": "This is one small glass. Its step scatters from glass to glass by 0.6 to 1.2 V, depending on the layer, so only the mean of many is a prediction. A state's shares are as the DFT code divides it among the atoms, and another division would give other shares.", "zero_of_the_shifts": "The blank only adds HfO₂ to HfO₂, which should shift nothing, yet its vacuum step lies 0.26 ± 0.05 V from that of the stack with no layer, for an unknown cause. So the zero of these shifts is unsure by about that much, and those from the blank were mostly more negative than the measured ones.", "threshold_shift_of_all_cells_V": {"mean": 0.051, "standard_error": 0.082, "cells": 126, "mean_from_the_stack_with_no_layer": 0.314}, "r2SCAN": {"vacuum_step_hafnia_less_silica_eV": -2.199, "slab_gap_eV": 3.675, "highest_filled_state_shares": {"O": 0.95, "Si": 0.02, "Hf": 0.01, "Ga": 0.02, "C": 0.0}, "lowest_empty_state_shares": {"O": 0.53, "Si": 0.01, "Hf": 0.16, "Ga": 0.28, "C": 0.01}, "threshold_shift_V": 0.833, "largest_force_left_eV_per_angstrom": 0.102, "dopants": {"C": {"effective_coordination_number": 1.99, "oxygen_bond_angstrom": 1.16, "share_of_its_oxygens_on_Si": 0.0, "share_of_its_oxygens_on_Hf": 0.25}, "Ga": {"effective_coordination_number": 4.11, "oxygen_bond_angstrom": 1.888, "share_of_its_oxygens_on_Si": 0.3, "share_of_its_oxygens_on_Hf": 0.7}}, "Si_O_Si_bridges": 44, "oxygens_on_one_Si": 8, "O_O_bonds": 0}, "structure_from_the_learned_potentials": {"cell_angstrom": [10.5, 10.5, 29.0], "elements": "O O O O O Si Si O Si Si Si Si O O O O O O Si O O O Si O Si Si O Si Si O O O O O O Si O O O O Si O O O O Si Si Si O O O Si Si Si O O O O O O O Si O O O Si O O Si Si O O Hf O O O Hf Hf O O O O Hf O O Hf O O Hf O Hf O O O Hf O O O O O Hf Hf O O O O O O O Hf O O O O O O O Hf Hf Hf Hf O O O O O Hf O O Hf Hf O O Hf Hf O O Hf Hf O Hf Hf O O O Ga O O Ga O Ga Ga O C O O O Ga Ga O O O O O C", "tags": "000111011101001011000011101100111010001100010100101011000010011110001111122112112121112111222211122221122222211211121122211122222212112112111221111111111111111111111", "positions_angstrom": [[0.65, 7.372, 8.628], [7.923, 1.244, 8.857], [8.606, 9.774, 5.844], [2.675, 2.935, 13.141], [3.15, 10.206, 10.616], [8.113, 6.572, 9.947], [7.054, 9.508, 6.286], [6.998, 6.427, 11.126], [8.24, 2.778, 9.204], [5.715, 5.587, 11.664], [3.577, 5.791, 7.219], [3.916, 9.262, 13.534], [9.646, 9.429, 8.151], [1.666, 3.479, 5.292], [8.958, 7.943, 10.137], [0.365, 2.667, 7.39], [0.713, 4.053, 11.703], [2.585, 6.102, 11.277], [6.63, 6.561, 7.022], [2.725, 1.775, 6.913], [2.504, 6.864, 6.62], [7.392, 6.573, 8.466], [1.924, 2.957, 11.703], [1.357, 1.46, 11.337], [7.301, 3.215, 12.018], [6.426, 0.661, 8.594], [5.637, 0.265, 9.921], [9.764, 4.146, 11.039], [10.016, 9.482, 6.583], [9.395, 3.806, 5.519], [9.664, 2.925, 9.953], [9.265, 5.432, 10.166], [4.924, 9.575, 12.299], [0.58, 0.2, 6.4], [7.375, 1.871, 12.885], [1.262, 1.297, 7.403], [8.175, 3.65, 7.832], [7.003, 2.709, 5.593], [7.138, 3.136, 10.375], [4.867, 5.224, 10.332], [0.353, 3.848, 6.243], [1.536, 0.612, 8.832], [5.041, 6.431, 7.31], [4.664, 1.633, 11.845], [3.737, 4.37, 6.473], [3.104, 6.494, 12.775], [5.783, 1.675, 5.902], [3.136, 2.977, 5.908], [8.725, 3.971, 12.265], [4.432, 2.27, 5.175], [5.339, 1.407, 14.857], [7.929, 3.869, 6.246], [3.261, 5.079, 10.177], [1.638, 0.19, 10.362], [6.676, 9.743, 7.859], [6.801, 7.912, 6.117], [5.627, 1.62, 7.536], [6.175, 0.134, 5.46], [4.735, 6.369, 12.695], [0.434, 5.36, 6.86], [0.163, 8.031, 6.167], [10.25, 8.54, 9.369], [0.593, 9.428, 10.463], [6.137, 4.247, 12.491], [2.87, 8.065, 13.189], [0.928, 6.899, 7.073], [2.892, 5.455, 8.65], [7.207, 5.324, 6.135], [4.61, 0.199, 11.145], [1.449, 4.868, 15.044], [2.847, 3.542, 10.486], [2.398, 5.582, 13.905], [9.331, 10.179, 16.636], [1.514, 0.177, 21.812], [10.258, 8.283, 23.822], [0.071, 4.215, 19.892], [6.815, 7.851, 18.535], [3.261, 1.594, 22.296], [8.347, 9.221, 18.161], [0.051, 1.226, 15.859], [6.763, 0.224, 23.767], [2.546, 9.846, 16.314], [10.259, 6.842, 22.299], [3.01, 0.179, 13.836], [8.07, 3.787, 19.108], [10.102, 2.804, 18.717], [5.01, 7.957, 22.009], [5.179, 6.787, 18.2], [1.67, 0.509, 19.689], [5.022, 6.154, 15.565], [5.011, 9.43, 23.397], [8.522, 5.429, 21.813], [3.26, 0.225, 23.768], [8.507, 7.955, 22.011], [4.51, 0.01, 16.234], [6.736, 1.368, 19.87], [6.841, 6.432, 20.111], [6.757, 8.283, 23.825], [5.01, 2.708, 22.005], [6.762, 5.473, 23.768], [5.011, 4.18, 23.396], [1.46, 5.689, 19.754], [10.143, 6.675, 20.262], [10.263, 5.474, 23.772], [3.261, 5.475, 23.77], [3.261, 8.285, 23.823], [8.522, 0.177, 21.813], [1.513, 5.427, 21.813], [10.263, 0.223, 23.77], [1.561, 8.585, 17.53], [10.159, 1.255, 20.19], [8.511, 2.706, 22.01], [3.449, 1.374, 20.188], [0.429, 9.912, 18.502], [0.514, 3.614, 14.549], [1.51, 7.955, 22.012], [2.986, 4.422, 19.131], [4.792, 5.488, 19.561], [3.259, 6.845, 22.298], [6.758, 6.844, 22.299], [1.511, 9.43, 23.398], [4.992, 1.429, 17.86], [8.64, 1.311, 18.061], [1.027, 6.676, 18.05], [5.015, 0.181, 21.812], [10.263, 3.033, 23.82], [8.511, 9.429, 23.398], [6.759, 3.034, 23.821], [1.514, 2.706, 22.008], [1.513, 4.179, 23.397], [8.311, 0.043, 19.702], [3.263, 3.033, 23.822], [6.622, 9.274, 20.01], [3.28, 3.103, 17.563], [6.76, 1.596, 22.297], [5.304, 3.938, 18.185], [3.118, 1.745, 16.021], [8.514, 4.179, 23.397], [4.918, 0.004, 19.489], [5.463, 9.444, 17.724], [6.853, 2.643, 18.048], [10.262, 1.592, 22.296], [5.012, 5.43, 21.811], [3.011, 9.602, 19.052], [1.553, 2.136, 18.392], [8.627, 5.542, 19.81], [4.781, 9.061, 14.878], [10.297, 7.727, 13.051], [4.052, 1.821, 13.53], [2.466, 4.354, 16.27], [1.756, 0.728, 15.285], [9.706, 2.986, 15.605], [0.04, 8.684, 16.261], [4.134, 6.708, 16.039], [3.235, 6.678, 20.216], [0.312, 9.893, 13.694], [10.0, 4.033, 17.135], [10.013, 6.003, 17.057], [7.18, 1.433, 14.616], [3.182, 7.242, 16.452], [8.469, 6.418, 18.002], [7.835, 2.718, 15.915], [7.917, 10.436, 15.348], [0.404, 6.031, 15.502], [0.068, 8.795, 13.374]]}, "structure_after_r2SCAN": {"cell_angstrom": [10.5, 10.5, 29.0], "elements": "O O O O O Si Si O Si Si Si Si O O O O O O Si O O O Si O Si Si O Si Si O O O O O O Si O O O O Si O O O O Si Si Si O O O Si Si Si O O O O O O O Si O O O Si O O Si Si O O Hf O O O Hf Hf O O O O Hf O O Hf O O Hf O Hf O O O Hf O O O O O Hf Hf O O O O O O O Hf O O O O O O O Hf Hf Hf Hf O O O O O Hf O O Hf Hf O O Hf Hf O O Hf Hf O Hf Hf O O O Ga O O Ga O Ga Ga O C O O O Ga Ga O O O O O C", "tags": "000111011101001011000011101100111010001100010100101011000010011110001111122112112121112111222211122221122222211211121122211122222212112112111221111111111111111111111", "positions_angstrom": [[0.65, 7.372, 8.628], [7.923, 1.244, 8.857], [8.606, 9.774, 5.844], [2.572, 2.976, 13.122], [3.124, 10.229, 10.621], [8.088, 6.604, 9.944], [7.054, 9.508, 6.286], [6.97, 6.487, 11.126], [8.215, 2.784, 9.191], [5.685, 5.65, 11.654], [3.577, 5.791, 7.219], [3.842, 9.343, 13.471], [9.646, 9.429, 8.151], [1.666, 3.479, 5.292], [8.951, 7.959, 10.135], [0.365, 2.667, 7.39], [0.672, 4.102, 11.662], [2.558, 6.15, 11.221], [6.63, 6.561, 7.022], [2.725, 1.775, 6.913], [2.504, 6.864, 6.62], [7.392, 6.573, 8.466], [1.858, 2.991, 11.663], [1.308, 1.485, 11.316], [7.242, 3.261, 11.963], [6.426, 0.661, 8.594], [5.631, 0.272, 9.915], [9.715, 4.17, 11.023], [10.016, 9.482, 6.583], [9.395, 3.806, 5.519], [9.625, 2.934, 9.961], [9.217, 5.45, 10.161], [4.91, 9.658, 12.292], [0.58, 0.2, 6.4], [7.272, 1.89, 12.785], [1.262, 1.297, 7.403], [8.175, 3.65, 7.832], [7.003, 2.709, 5.593], [7.093, 3.186, 10.328], [4.847, 5.242, 10.336], [0.353, 3.848, 6.243], [1.536, 0.612, 8.832], [5.041, 6.431, 7.31], [4.604, 1.708, 11.763], [3.737, 4.37, 6.473], [3.057, 6.575, 12.706], [5.783, 1.675, 5.902], [3.136, 2.977, 5.908], [8.679, 3.976, 12.252], [4.432, 2.27, 5.175], [5.218, 1.518, 14.789], [7.929, 3.869, 6.246], [3.247, 5.095, 10.167], [1.61, 0.204, 10.36], [6.676, 9.743, 7.859], [6.801, 7.912, 6.117], [5.627, 1.62, 7.536], [6.175, 0.134, 5.46], [4.689, 6.439, 12.668], [0.434, 5.36, 6.86], [0.163, 8.031, 6.167], [10.248, 8.54, 9.364], [0.583, 9.432, 10.464], [6.107, 4.307, 12.476], [2.81, 8.147, 13.096], [0.928, 6.899, 7.073], [2.892, 5.455, 8.65], [7.207, 5.324, 6.135], [4.583, 0.249, 11.114], [1.311, 4.998, 14.922], [2.817, 3.566, 10.479], [2.325, 5.679, 13.829], [9.185, 10.331, 16.51], [1.324, 0.376, 21.645], [10.068, 8.481, 23.655], [-0.142, 4.412, 19.725], [6.641, 8.045, 18.381], [3.071, 1.792, 22.128], [8.187, 9.395, 18.04], [-0.104, 1.36, 15.685], [6.573, 0.422, 23.6], [2.346, 9.979, 16.143], [10.069, 7.041, 22.131], [2.948, 0.268, 13.749], [7.879, 3.972, 18.938], [9.914, 2.99, 18.554], [4.82, 8.155, 21.841], [5.003, 6.966, 18.051], [1.487, 0.69, 19.516], [4.824, 6.182, 15.484], [4.821, 9.629, 23.23], [8.332, 5.627, 21.646], [3.071, 0.423, 23.601], [8.318, 8.153, 21.844], [4.324, 0.143, 16.118], [6.555, 1.564, 19.722], [6.665, 6.623, 19.952], [6.567, 8.481, 23.658], [4.82, 2.907, 21.838], [6.572, 5.672, 23.6], [4.821, 4.378, 23.228], [1.279, 5.863, 19.585], [9.959, 6.882, 20.093], [10.074, 5.672, 23.605], [3.071, 5.674, 23.603], [3.072, 8.483, 23.656], [8.332, 0.375, 21.646], [1.323, 5.626, 21.646], [10.073, 0.421, 23.603], [1.373, 8.734, 17.348], [9.975, 1.439, 20.027], [8.321, 2.904, 21.843], [3.259, 1.574, 20.021], [0.263, 10.087, 18.316], [0.388, 3.745, 14.414], [1.32, 8.154, 21.844], [2.799, 4.593, 18.999], [4.601, 5.677, 19.402], [3.069, 7.043, 22.13], [6.568, 7.042, 22.131], [1.321, 9.628, 23.23], [4.826, 1.598, 17.723], [8.461, 1.487, 17.911], [0.847, 6.823, 17.878], [4.826, 0.38, 21.645], [10.073, 3.231, 23.652], [8.321, 9.627, 23.23], [6.569, 3.233, 23.654], [1.324, 2.904, 21.841], [1.323, 4.377, 23.23], [8.123, 0.234, 19.551], [3.073, 3.232, 23.655], [6.447, 9.457, 19.879], [3.117, 3.248, 17.454], [6.57, 1.794, 22.13], [5.121, 4.105, 18.068], [2.952, 1.88, 15.923], [8.324, 4.378, 23.23], [4.743, 0.19, 19.35], [5.312, 9.621, 17.608], [6.675, 2.816, 17.89], [10.072, 1.791, 22.128], [4.822, 5.628, 21.644], [2.848, 9.807, 18.879], [1.357, 2.315, 18.242], [8.458, 5.73, 19.634], [4.659, 9.141, 14.843], [10.18, 7.824, 12.929], [3.988, 1.912, 13.433], [2.288, 4.496, 16.18], [1.615, 0.897, 15.112], [9.556, 3.132, 15.439], [-0.159, 8.796, 16.116], [3.949, 6.786, 15.926], [3.038, 6.874, 20.044], [0.209, 10.011, 13.502], [9.812, 4.2, 16.963], [9.835, 6.183, 16.864], [7.05, 1.517, 14.518], [3.006, 7.365, 16.304], [8.3, 6.598, 17.824], [7.691, 2.849, 15.756], [7.74, 10.516, 15.262], [0.26, 6.173, 15.329], [-0.045, 8.903, 13.218]]}, "run_times": ["melt and quench of 2 cells with the learned potential PET-MAD, 64 runs (165 atoms): 2,053 to 5,381 s each on 4 vCPUs (AMD EPYC, Intel Xeon).", "r²SCAN relaxation, 126 runs (165 atoms): 139 to 1,157 s each on 16 vCPUs (AMD EPYC, Intel Xeon).", "HSE06 single point, 4 runs (165 atoms): 400 to 751 s each on 16 vCPUs (AMD EPYC, Intel Xeon)."]}